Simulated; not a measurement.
{"formula": "PbFeF5", "space_group": "C2/c", "property": "magnetic ordering temperature, exchange couplings and magnons", "method": {"name": "r²SCAN+U (U = 2.5 eV on Fe) fit to collinear orders' energies, with a classical Monte Carlo", "program": "The DFT code and UppASD 6.0.2", "known_error": "On oxides and fluorides with a U it was mostly too low, and came within a quarter of the measured ordering temperature for 7 of 9 in our first test but only 1 of 11 in a second, where it gave 0.1 to 2 times the measured one, and it was far too high for a ferromagnetic iodide."}, "notes": ["These values belong to the calculated collinear order, which may well not be the real one, and another order would have others.", "The couplings are from the energies of collinear orders, with the relaxed crystal held. 16 runs were made, in cells of up to 28 atoms. The k-meshes have 24 to 48 points.", "The magnons are from linear spin-wave theory without anisotropy.", "The Curie–Weiss temperature is much rougher than an ordering temperature, and can have the wrong sign where couplings compete.", "A coupling's neighbours are the number of such pairs that an atom of its first site has, on average.", "With the same couplings, quantum spins S would have mean-field and Curie–Weiss temperatures (S + 1)/S times as large as these classical ones.", "With a U the couplings and magnons may still be too strong. Classical spins order too low, which can hide that in the temperature.", "The values leave out spin–orbit coupling.", "The remaining notes are on the crystal's structure and ground state.", "In our tests on five chlorides and bromides, the gap in r²SCAN with a U was up to 1.5 eV too narrow. We have tested no fluoride, whose gap may be several eV too narrow.", "r²SCAN+U can choose the wrong magnetic order, or give one to a crystal that really has none."], "caution": "Some of these results are doubtful; see the notes after them.", "values": {"neel_temperature_K": 42, "mean_field_temperature_K": 164, "curie_weiss_temperature_K": -170, "model_keeps_the_order": true, "magnon_bandwidth_meV": 17, "fastest_magnon_speed_km_per_s": 10, "slowest_magnon_speed_km_per_s": 1.0, "mean_spins_with_what_they_induce_μB": {"Fe": 5.0}, "chief_couplings": [{"pair": "Fe–Fe", "distance_Å": 3.92, "neighbours": 2, "spins": "opposed", "J_meV": -20.7}, {"pair": "Fe–Fe", "distance_Å": 5.62, "neighbours": 2, "spins": "parallel", "J_meV": -0.04}, {"pair": "Fe–Fe", "distance_Å": 5.87, "neighbours": 4, "spins": "opposed", "J_meV": -0.12}, {"pair": "Fe–Fe", "distance_Å": 6.83, "neighbours": 2, "spins": "parallel", "J_meV": -0.14}, {"pair": "Fe–Fe", "distance_Å": 7.85, "neighbours": 2, "spins": "parallel", "J_meV": -0.21}, {"pair": "Fe–Fe", "distance_Å": 7.88, "neighbours": 4, "spins": "opposed", "J_meV": -0.37}]}, "structure": {"cell": {"a": 8.928, "b": 6.832, "c": 7.845, "beta": 110.97}, "sites": [["Pb", "4e", 0, 0.4658, 0.25], ["Fe", "4a", 0, 0, 0], ["F", "4e", 0, 0.0562, 0.25], ["F", "8f", -0.0328, 0.2803, 0.9484], ["F", "8f", 0.2238, -0.0415, 0.5871]], "relaxed_in": "r²SCAN+U (U = 2.5 eV on Fe)", "starting_structure": "a calculated one from the Alexandria database"}, "ground_state": {"method": "r²SCAN+U", "program": "dft", "energy_above_hull_meV_per_atom": 35, "magnetic_order": "antiferromagnetic"}, "notes_on_the_results": {"notes": ["They are fitted to E = −Σ J e·e over pairs of unit vectors, so a positive J favours parallel spins. There are 7 couplings, out to 7.9 Å, which take in those of longer bonds. Of the couplings, 1 is too small to tell from none, and taken as none. The fit has no separate term for one bond within that reach, at 7.71 Å, so its coupling is either missing or taken in by others. The fit misses the energies by 0.02 meV per spin, where those energies span 43 meV per spin.", "All of one atom's couplings add up to: Fe +42.5 meV. In such a sum each counts as positive where it favours this order. In the model, parallel spins lie 43 meV per spin above this order, with the structure held.", "In the model this order is stable against every small turn, so no spiral, canting or other order lies lower.", "In one direction its order has next to no stiffness, since its layers or chains are hardly coupled or since couplings cancel, and a lone layer or chain of such spins never quite orders. So the Monte Carlo's figure is only an estimate: the temperature at which the order spreads across the finite sample that was simulated, or across one of its layers. Whether and where the real crystal orders would depend on its anisotropy and on quantum fluctuations, which are left out."]}, "run_times": {"this_property": ["r²SCAN+U single point, 2 runs (14 atoms, 48 k-points, spin-polarised): 16 to 19 s each on 4 vCPUs (Intel Xeon).", "r²SCAN+U single point, 14 runs (28 atoms, spin-polarised): from 8 s to 23 s (both of those: 24 k-points) on 16 vCPUs, summing to 3.5 min.", "UppASD, classical Heisenberg Monte Carlo temperature scan with the model's ground state and spin waves (2 spins and 16 couplings per cell, supercells of some thousands of spins): 22 s on 16 vCPUs (AMD EPYC).", "Together these used 64 vCPU-minutes."]}}